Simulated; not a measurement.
{"formula": "Hf5AuZn4", "space_group": "P4/mmm", "property": "relaxed structure and formation energy", "method": {"name": "r²SCAN", "program": "dft", "known_error": "On alloys and other crystals with few anions or none in our tests, it missed measured formation enthalpies by 0.05 eV per atom and volumes by 1.5% on average. Its competing phases and elements may have used any of our builds. Put on one zero, their energies agreed within 0.13 meV per atom in nine of ten, but about one magnetic run in fifty ended in another state."}, "notes": ["The values with spin–orbit coupling rest on a further run, with no atom moved. All the others leave it out.", "The hull is built from a list of measured and predicted phases of these elements, in the same method. Most of those were relaxed by a learned potential and then loosely by DFT, which in a few left the potential's cell as it was.", "In our tests the cohesive energies of 22 transition metals missed by 0.4 eV per atom on average, and a compound carries its elements' errors in proportion.", "The states at the Fermi level are averaged over about 0.1 eV.", "A label such as Hf1 counts that element's sites, in the structure's order.", "The formation energy is relative to hcp Hf, fcc Au and hcp Zn.", "Our list of phases has no other structure of this formula, so none was compared."], "values": {"formation_energy_eV_per_atom": -0.263, "energy_above_hull_meV_per_atom": 60, "cohesive_energy_eV_per_atom": 4.37, "band_gap_eV": 0.0, "states_at_fermi_level_per_eV_per_atom": 0.48, "unenhanced_sommerfeld_coefficient_mJ_per_K2_per_mol_of_atoms": 1.13, "density_g_per_cm3": 12.48, "volume_Å3_per_atom": 17.98, "magnetic_order": "none", "formation_energy_with_spin_orbit_eV_per_atom": -0.27, "band_gap_with_spin_orbit_eV": 0.0, "states_at_fermi_level_with_spin_orbit_per_eV_per_atom": 0.5, "dimensions_of_bonding": 3, "is_polar": false, "nearest_neighbours_Å": {"Hf–Zn": 2.84, "Hf–Au": 2.93}, "neighbours": {"Hf1": "8 Zn at 2.84 Å and 6 Hf at 3.28 Å", "Hf2": "8 Zn at 2.84 Å and 6 Hf (5 at 3.28 and 1 at 3.29 Å)", "Hf3": "4 Zn at 2.85 Å, 4 Au at 2.93 Å and 6 Hf (4 at 3.28, 1 at 3.29 and 1 at 3.59 Å)", "Au": "8 Hf at 2.93 Å and 4 Au at 3.28 Å", "Zn1": "8 Hf at 2.84 Å and 6 Zn at 3.28 Å", "Zn2": "8 Hf (4 at 2.84 and 4 at 2.85 Å) and 5 Zn at 3.28 Å"}, "shortest_distances_of_other_pairs_Å": {"Au–Zn": 3.45}, "lowest_mixture_of_other_formulas": [{"formula": "Hf6Zn7", "space_group": "R-3m", "share_of_atoms": 0.52, "formation_energy_eV_per_atom": -0.256, "structure_is_from": "OQMD"}, {"formula": "Hf2Au", "space_group": "I4/mmm", "share_of_atoms": 0.3, "formation_energy_eV_per_atom": -0.461, "structure_is_from": "the Materials Project"}, {"formula": "HfZn2", "space_group": "Fd-3m", "share_of_atoms": 0.18, "formation_energy_eV_per_atom": -0.288, "structure_is_from": "the Materials Project"}], "energy_above_that_mixture_meV_per_atom": 60}, "structure": {"cell": {"a": 3.277, "c": 16.744}, "sites": [["Hf", "1a", 0, 0, 0], ["Hf", "2g", 0, 0, 0.196], ["Hf", "2g", 0, 0, 0.3927], ["Au", "1d", 0.5, 0.5, 0.5], ["Zn", "2h", 0.5, 0.5, 0.098], ["Zn", "2h", 0.5, 0.5, 0.294]], "relaxed_in": "r²SCAN", "before_relaxation": {"source": "a calculated one from the Alexandria database", "space_group": "P4/mmm", "cell": {"a": 3.307, "c": 16.783}, "sites": [["Hf", "1a", 0, 0, 0], ["Hf", "2g", 0, 0, 0.1963], ["Hf", "2g", 0, 0, 0.3934], ["Au", "1d", 0.5, 0.5, 0.5], ["Zn", "2h", 0.5, 0.5, 0.0983], ["Zn", "2h", 0.5, 0.5, 0.2943]]}}, "notes_on_the_results": {"notes": ["DFT reaches this structure both by itself and after a learned potential has taken the relaxation's first steps. No distortion of lower symmetry was looked for, except any that an order of spins or orbitals brings, so the crystal may be unstable against one.", "No lower state came from starting with parallel or opposed spins."]}, "run_times": {"relaxation_and_ground_state": ["The learned potential PET-MAD, first guess at the structure, which DFT may not use (10 atoms): 14 s on 4 vCPUs (AMD EPYC).", "r²SCAN single point, 8 runs (10 atoms): from 14 s (64 k-points, spin-polarised) to 37 s (256 k-points, spin-polarised, light settings) on 4 vCPUs (Intel Xeon), summing to 3.4 min.", "r²SCAN single point, 4 runs (20 atoms, 128 k-points, spin-polarised, light settings): 15 to 31 s each on 16 vCPUs (Intel Xeon), summing to 98 s.", "r²SCAN relaxation, 2 runs (10 atoms): 13 s (98 k-points, 4 steps) and 41 s (200 k-points, 8 steps) on 4 vCPUs (Intel Xeon).", "r²SCAN relaxation (10 atoms, 256 k-points, 4 steps): 11 s on 16 vCPUs (Intel Xeon).", "r²SCAN single point with band energies (10 atoms, 288 k-points, bands at 141 k-points): 9 s on 16 vCPUs (AMD EPYC).", "r²SCAN single point with density of states (10 atoms, 98 k-points, 784-point k-mesh for the density of states): 15 s on 4 vCPUs (Intel Xeon).", "r²SCAN+SOC single point with density of states (10 atoms, 98 k-points, 784-point k-mesh for the density of states): 40 s on 16 vCPUs (Intel Xeon).", "Together these used 61 vCPU-minutes."]}}